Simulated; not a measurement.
{"formula": "Sn2OF2", "space_group": "P4_2/nmc", "property": "Mössbauer parameters", "of": {"nucleus": "119Sn"}, "method": {"name": "r²SCAN", "program": "dft", "known_error": "In our tests its isomer shifts missed 27 measured ones by 0.12 mm/s on average, and its splittings were typically a quarter off, and too large for tin(II)."}, "notes": ["The parameters are for atoms at rest. Velocities are for the γ ray of 23.87 keV. The splitting has the sign of eQVzz, for the excited level's tabulated quadrupole moment Q of −132 mb (Stone, IAEA, INDC(NDS)-0833, 2021).", "The isomer shift is against CaSnO₃ or SnO₂, from the density at the nucleus by a straight line that is fitted to the measured shifts of 27 sites. How well it ranks similar crystals hasn't been tested.", "Spin–orbit coupling is left out, which can move the gradients at and beside Sn. In our tests it moved some heavy elements' by next to nothing, and Bi's in Bi₂Se₃ by over half.", "The remaining notes are on the crystal's structure and ground state.", "The gap in r²SCAN is typically 20 to 30% too narrow, by our tests."], "caution": "The crystal's structure or ground state is in some doubt; see the notes after the results.", "values": {"sites": {"Sn": {"isomer_shift_mm_per_s": 3.68, "quadrupole_splitting_mm_per_s": 2.62, "Vzz_1e21_V_per_m2": -31.3, "asymmetry": 0.27, "Vzz_axis": "towards a neighbouring O"}}}, "structure": {"origin_choice": 2, "cell": {"a": 7.864, "c": 5.582}, "sites": [["Sn", "8g", 0.25, 0.0216, 0.0553], ["O", "4d", 0.25, 0.25, 0.3579], ["F", "8f", 0.5527, 0.4473, 0.25]], "relaxed_in": "r²SCAN", "starting_structure": "a calculated one from the Open Quantum Materials Database"}, "ground_state": {"method": "r²SCAN", "program": "dft", "energy_above_hull_meV_per_atom": 86, "magnetic_order": "none"}, "notes_on_the_results": {"notes": ["By Löwdin's projections, Sn's valence shell holds 1.75 s and 1.26 p electrons, of which the p orbital along the axis of Vzz holds 0.58 electrons, and the two across it 0.34 each on average. These counts move charge from anions to cations, so they compare only between sites with like neighbours, and to about 0.03 electron. In our tests such counts followed large changes of a gradient, but not always those of about 10%. In a few test crystals an s electron was worth about +3.6 mm/s of shift, and a p electron −0.4.", "The remaining notes are on the crystal's structure and ground state.", "Another structure of this formula, a measured one (COD 2106752) in space group C2/m, lies 78 meV per atom below the crystal."]}, "run_times": {"this_property": ["r²SCAN single point with electric field gradients (20 atoms, 175 k-points): 17 s on 4 vCPUs (AMD EPYC).", "r²SCAN single point (20 atoms, 175 k-points): 25 s on 4 vCPUs (AMD EPYC).", "Together these used 2.8 vCPU-minutes."]}}